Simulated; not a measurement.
{"material": "amorphous SiO₂/largely crystalline HfO₂ with an oxide layer of 75% U and 25% B", "family": "dipole layers between amorphous silica and largely crystalline hafnia", "design": {"dopant": "U", "codopant": "B", "share": 25}, "added_cations_1e14_per_cm2": {"B": 1.81, "U": 5.44}, "method": "Learned potentials made this structure. NEP89 quenched the two films, and PET-MAD relaxed them, and then, with every mass set to 25 u, melted the middle of the stack at 5000 K, held it at 3200 K for 4.5 ps, cooled it to 1400 K in 9 ps and then to 100 K, and relaxed it. r²SCAN at 500 eV (PAW, Γ point, dipole correction) then relaxed it for up to 12 steps, towards 0.12 eV/Å. Atoms tagged 0 stayed where the potentials put them, and those tagged 2 moved as one body. The undoped stacks' and crystalline oxides' values were calculated beforehand in the DFT code, with the same PAW files. A threshold shift is the vacuum step of a blank, which is the same stack with a layer of HfO₂, less this stack's.", "check_against_measurements": "This method missed its check: for six elements, differences between mean shifts were 0.32 V off, where 0.25 was allowed and predicting no change gives 0.44. That supports a large change's direction, and not its size. The other quantities are unchecked. No measured shift was compared for B. No measured shift was compared for U.", "limits": "There is no silicon channel, gate metal or fixed charge, and the layer was put at the interface by hand. The potentials have no explicit long-range electrostatics. PET-MAD's energies favour large dipoles more than r²SCAN's do, so it probably exaggerates differences between layers. The slab's free faces can set its gap. The melt's height is fixed by an assumed volume for each oxide, which the added thickness mostly repeats.", "note": "This is one small glass. Its step scatters from glass to glass by 0.6 to 1.2 V, depending on the layer, so only the mean of many is a prediction. A state's shares are as the DFT code divides it among the atoms, and another division would give other shares.", "zero_of_the_shifts": "The blank only adds HfO₂ to HfO₂, which should shift nothing, yet its vacuum step lies 0.26 ± 0.05 V from that of the stack with no layer, for an unknown cause. So the zero of these shifts is unsure by about that much, and those from the blank were mostly more negative than the measured ones.", "threshold_shift_of_all_cells_V": {"mean": -0.336, "standard_error": 0.064, "cells": 117, "mean_from_the_stack_with_no_layer": -0.076}, "r2SCAN": {"vacuum_step_hafnia_less_silica_eV": -0.832, "slab_gap_eV": 1.169, "highest_filled_state_shares": {"O": 0.95, "Si": 0.0, "Hf": 0.05, "B": 0.0, "U": 0.0}, "lowest_empty_state_shares": {"O": 0.14, "Si": 0.0, "Hf": 0.01, "B": 0.0, "U": 0.85}, "threshold_shift_V": -1.167, "largest_force_left_eV_per_angstrom": 1.104, "dopants": {"B": {"effective_coordination_number": 2.97, "oxygen_bond_angstrom": 1.365, "share_of_its_oxygens_on_Si": 0.2, "share_of_its_oxygens_on_Hf": 0.4}, "U": {"effective_coordination_number": 4.62, "oxygen_bond_angstrom": 2.009, "share_of_its_oxygens_on_Si": 0.08, "share_of_its_oxygens_on_Hf": 0.58}}, "Si_O_Si_bridges": 45, "oxygens_on_one_Si": 6, "O_O_bonds": 0}, "HSE06_on_that_structure": {"vacuum_step_hafnia_less_silica_eV": -0.879, "slab_gap_eV": 2.327}, "structure_from_the_learned_potentials": {"cell_angstrom": [10.5, 10.5, 30.0], "elements": "O O O O Si O O Si O O O Si O O Si O O Si O O O O O O O O O O Si O Si O Si O O Si O Si O O O O Si O Si O O Si O O Si Si Si O O Si O O O O O Si Si O Si Si O Si Si Si O O O O O O O O O O O Hf Hf O Hf Hf O O O O O O O O O O O O O Hf O Hf O Hf O O O Hf O O O O Hf O O O O O Hf O Hf O Hf Hf Hf Hf Hf Hf Hf Hf O O O Hf Hf O O Hf O O O Hf O Hf B O O B U U O O O O U U O O O O O O O U O O O O U O O O O", "tags": "10111101010011110011001101001001100010001001010101010111000000010100100111211111222121211122212122222212121112221111221211211111212212222222111211111111111111111111111111111", "positions_angstrom": [[1.531, 2.002, 9.873], [8.316, 8.392, 5.431], [5.4, 4.614, 11.915], [1.962, 0.583, 11.972], [2.671, 1.742, 11.042], [7.456, 5.948, 17.028], [6.318, 6.711, 5.252], [4.738, 3.325, 12.638], [1.421, 1.264, 5.506], [6.49, 0.642, 10.382], [6.534, 1.057, 5.931], [5.37, 5.598, 5.944], [4.78, 9.208, 10.211], [4.456, 5.214, 9.592], [9.649, 8.017, 13.1], [0.154, 3.401, 12.408], [9.181, 1.003, 5.572], [1.27, 0.757, 8.803], [7.348, 0.185, 13.022], [8.404, 2.019, 11.562], [0.269, 9.429, 5.707], [5.67, 9.144, 5.739], [8.419, 7.556, 12.15], [3.234, 7.419, 9.122], [2.613, 5.385, 7.547], [6.682, 6.456, 10.47], [7.86, 4.992, 8.108], [8.038, 2.604, 7.289], [5.287, 5.783, 10.872], [3.978, 0.631, 5.707], [2.709, 4.539, 6.163], [9.216, 6.309, 9.906], [3.692, 8.084, 10.533], [3.137, 3.019, 6.46], [5.168, 0.045, 8.004], [8.206, 8.943, 8.331], [1.024, 9.971, 9.787], [0.126, 0.5, 6.09], [1.202, 4.577, 5.571], [2.591, 0.856, 7.876], [3.287, 2.935, 11.961], [9.595, 8.329, 7.753], [6.825, 8.054, 6.014], [4.389, 6.995, 11.54], [2.78, 1.459, 6.375], [3.946, 1.155, 10.2], [8.992, 4.563, 5.769], [8.096, 7.225, 10.623], [10.44, 6.802, 5.778], [5.84, 2.192, 12.383], [10.389, 5.257, 6.251], [1.309, 9.703, 11.395], [3.793, 6.082, 8.388], [0.092, 9.076, 12.241], [9.412, 3.748, 10.0], [7.012, 1.251, 11.819], [3.939, 5.173, 5.275], [8.042, 10.459, 7.766], [7.034, 8.044, 7.642], [0.086, 0.824, 7.702], [4.993, 6.322, 7.345], [9.786, 8.22, 6.137], [7.77, 4.099, 6.759], [8.086, 8.701, 9.904], [9.235, 4.966, 8.978], [5.109, 0.185, 9.645], [6.305, 4.276, 6.1], [5.329, 0.082, 6.381], [9.229, 3.413, 11.588], [7.97, 1.132, 6.654], [10.423, 5.112, 7.886], [2.471, 8.571, 11.446], [1.897, 0.538, 17.177], [9.734, 3.794, 21.09], [5.665, 7.045, 24.694], [9.703, 7.085, 20.895], [4.414, 3.498, 21.16], [5.342, 3.398, 18.9], [4.466, 10.485, 21.034], [7.001, 3.305, 20.773], [8.427, 1.793, 22.931], [1.707, 8.79, 24.32], [4.294, 0.041, 23.22], [6.707, 1.375, 15.616], [9.541, 3.543, 23.22], [3.142, 7.226, 19.507], [5.706, 5.288, 22.738], [3.576, 1.652, 19.409], [9.467, 0.788, 15.938], [1.806, 7.02, 20.949], [8.107, 7.039, 24.746], [2.855, 0.041, 24.744], [3.178, 5.292, 22.932], [1.33, 2.046, 15.072], [0.414, 7.043, 24.692], [9.725, 5.202, 18.911], [5.665, 3.541, 24.695], [0.457, 8.789, 22.735], [2.855, 3.541, 24.748], [1.707, 5.291, 24.32], [8.106, 0.04, 24.744], [6.959, 8.79, 24.321], [7.592, 3.589, 17.559], [1.708, 1.789, 24.32], [7.618, 9.445, 16.727], [0.456, 5.292, 22.734], [7.341, 5.71, 19.715], [0.386, 8.735, 20.62], [7.272, 8.507, 19.378], [3.178, 1.792, 22.931], [8.429, 8.79, 22.931], [8.427, 5.292, 22.93], [10.026, 4.633, 13.851], [9.706, 10.363, 21.038], [2.756, 7.995, 16.724], [9.692, 8.931, 18.959], [8.106, 3.542, 24.747], [5.705, 1.783, 22.738], [5.75, 8.958, 20.66], [0.455, 1.782, 22.736], [3.25, 3.569, 18.772], [6.494, 1.085, 18.753], [6.958, 1.789, 24.322], [5.585, 5.017, 20.507], [5.561, 1.791, 20.524], [0.56, 5.309, 20.584], [3.333, 10.381, 18.612], [8.516, 3.597, 19.541], [4.292, 3.542, 23.224], [5.76, 2.208, 17.222], [2.855, 7.04, 24.745], [5.706, 8.789, 22.737], [4.758, 7.042, 21.022], [9.544, 0.042, 23.219], [6.958, 5.291, 24.322], [3.178, 8.791, 22.93], [0.415, 3.543, 24.69], [4.293, 7.043, 23.221], [5.665, 0.042, 24.693], [0.414, 0.041, 24.692], [9.398, 3.482, 15.32], [8.372, 10.487, 19.478], [1.916, 4.048, 20.124], [9.544, 7.042, 23.218], [5.26, 4.765, 14.981], [4.138, 1.286, 14.157], [1.975, 9.141, 19.443], [7.095, 4.669, 16.867], [4.028, 7.878, 14.437], [10.39, 2.206, 16.702], [10.348, 6.674, 13.671], [0.765, 5.143, 15.682], [2.863, 9.439, 14.473], [2.551, 6.702, 14.421], [8.572, 7.001, 18.578], [3.014, 1.042, 15.552], [9.846, 7.234, 17.06], [4.501, 0.326, 16.952], [4.121, 5.487, 19.086], [1.67, 6.284, 18.402], [9.198, 1.783, 18.812], [4.495, 8.743, 19.025], [3.789, 2.822, 16.86], [7.563, 10.173, 15.024], [4.616, 3.864, 14.174], [5.138, 6.107, 14.861], [5.611, 8.891, 14.526], [7.01, 0.103, 20.942], [1.353, 6.755, 16.38], [6.052, 4.222, 16.009], [8.495, 4.532, 12.544], [9.003, 8.82, 14.348], [1.126, 3.216, 17.66]]}, "structure_after_r2SCAN": {"cell_angstrom": [10.5, 10.5, 30.0], "elements": "O O O O Si O O Si O O O Si O O Si O O Si O O O O O O O O O O Si O Si O Si O O Si O Si O O O O Si O Si O O Si O O Si Si Si O O Si O O O O O Si Si O Si Si O Si Si Si O O O O O O O O O O O Hf Hf O Hf Hf O O O O O O O O O O O O O Hf O Hf O Hf O O O Hf O O O O Hf O O O O O Hf O Hf O Hf Hf Hf Hf Hf Hf Hf Hf O O O Hf Hf O O Hf O O O Hf O Hf B O O B U U O O O O U U O O O O O O O U O O O O U O O O O", "tags": "10111101010011110011001101001001100010001001010101010111000000010100100111211111222121211122212122222212121112221111221211211111212212222222111211111111111111111111111111111", "positions_angstrom": [[1.497, 1.997, 9.85], [8.316, 8.392, 5.431], [5.516, 4.499, 11.784], [1.855, 0.576, 11.99], [2.616, 1.663, 10.999], [7.116, 5.709, 16.693], [6.318, 6.711, 5.252], [4.732, 3.25, 12.457], [1.421, 1.264, 5.506], [6.47, 0.687, 10.281], [6.534, 1.057, 5.931], [5.37, 5.598, 5.944], [4.942, 9.089, 10.184], [4.446, 5.175, 9.561], [9.662, 7.901, 13.019], [0.237, 3.22, 12.23], [9.181, 1.003, 5.572], [1.27, 0.757, 8.803], [7.286, -0.038, 12.799], [8.42, 1.941, 11.547], [0.269, 9.429, 5.707], [5.67, 9.144, 5.739], [8.38, 7.482, 12.139], [3.246, 7.412, 9.134], [2.613, 5.385, 7.547], [6.68, 6.438, 10.391], [7.86, 4.992, 8.108], [8.038, 2.604, 7.289], [5.318, 5.719, 10.817], [3.978, 0.631, 5.707], [2.709, 4.539, 6.163], [9.235, 6.294, 9.916], [3.773, 8.052, 10.528], [3.137, 3.019, 6.46], [5.168, 0.045, 8.004], [8.206, 8.943, 8.331], [1.055, 9.946, 9.768], [0.126, 0.5, 6.09], [1.202, 4.577, 5.571], [2.591, 0.856, 7.876], [3.316, 2.909, 11.728], [9.595, 8.329, 7.753], [6.825, 8.054, 6.014], [4.414, 6.913, 11.526], [2.78, 1.459, 6.375], [3.839, 0.904, 10.226], [8.992, 4.563, 5.769], [8.085, 7.2, 10.594], [10.44, 6.802, 5.778], [5.861, 2.117, 12.368], [10.389, 5.257, 6.251], [1.329, 9.651, 11.366], [3.793, 6.082, 8.388], [0.125, 8.916, 12.147], [9.378, 3.683, 9.917], [7.014, 1.192, 11.734], [3.939, 5.173, 5.275], [8.042, 10.459, 7.766], [7.034, 8.044, 7.642], [0.086, 0.824, 7.702], [4.993, 6.322, 7.345], [9.786, 8.22, 6.137], [7.77, 4.099, 6.759], [8.096, 8.686, 9.905], [9.235, 4.966, 8.978], [5.107, 0.104, 9.628], [6.305, 4.276, 6.1], [5.329, 0.082, 6.381], [9.274, 3.324, 11.503], [7.97, 1.132, 6.654], [10.423, 5.112, 7.886], [2.597, 8.634, 11.44], [1.553, 0.316, 16.691], [9.354, 3.428, 20.562], [5.187, 6.677, 24.152], [9.268, 6.722, 20.363], [3.985, 3.164, 20.607], [5.018, 3.145, 18.411], [4.036, 10.119, 20.474], [6.586, 2.941, 20.375], [7.949, 1.425, 22.39], [1.229, 8.422, 23.779], [3.816, -0.326, 22.679], [6.554, 1.132, 15.244], [9.063, 3.175, 22.679], [2.778, 6.934, 18.861], [5.227, 4.92, 22.196], [3.274, 1.367, 18.897], [9.237, 0.722, 15.304], [1.422, 6.71, 20.36], [7.628, 6.671, 24.205], [2.377, -0.327, 24.203], [2.7, 4.924, 22.391], [1.041, 2.107, 14.778], [-0.064, 6.675, 24.151], [9.344, 4.838, 18.432], [5.187, 3.173, 24.154], [-0.021, 8.421, 22.194], [2.377, 3.173, 24.206], [1.228, 4.923, 23.778], [7.628, -0.328, 24.203], [6.481, 8.422, 23.78], [7.337, 3.315, 17.131], [1.229, 1.421, 23.779], [7.591, 9.51, 16.666], [-0.023, 4.924, 22.192], [6.978, 5.258, 19.308], [0.043, 8.381, 20.091], [6.912, 8.052, 18.895], [2.7, 1.424, 22.39], [7.951, 8.422, 22.39], [7.948, 4.924, 22.389], [10.247, 4.443, 13.747], [9.28, 9.936, 20.414], [2.74, 7.502, 16.436], [9.39, 8.385, 18.35], [7.628, 3.175, 24.206], [5.227, 1.415, 22.197], [5.352, 8.602, 20.154], [-0.023, 1.414, 22.195], [2.87, 3.28, 18.316], [6.224, 0.897, 18.277], [6.48, 1.421, 23.781], [5.145, 4.69, 20.017], [5.177, 1.455, 20.038], [0.207, 4.958, 20.101], [3.015, 10.093, 18.142], [8.07, 3.18, 19.117], [3.814, 3.174, 22.683], [5.427, 1.999, 16.77], [2.377, 6.673, 24.204], [5.228, 8.421, 22.196], [4.329, 6.696, 20.468], [9.066, -0.326, 22.677], [6.48, 4.923, 23.781], [2.7, 8.423, 22.389], [-0.063, 3.175, 24.148], [3.815, 6.675, 22.68], [5.187, -0.326, 24.152], [-0.064, -0.327, 24.151], [9.299, 3.533, 15.202], [7.962, 10.124, 18.824], [1.579, 3.74, 19.72], [9.065, 6.674, 22.677], [5.013, 4.663, 14.732], [4.003, 1.194, 13.859], [1.6, 8.879, 18.899], [6.832, 4.413, 16.497], [3.907, 7.751, 14.249], [10.145, 2.011, 16.356], [10.368, 6.569, 13.616], [1.086, 4.991, 15.292], [2.612, 9.305, 14.327], [2.47, 6.688, 13.92], [8.242, 6.585, 18.307], [2.719, 0.902, 15.1], [9.555, 6.653, 16.339], [4.201, 0.15, 16.529], [3.699, 5.177, 18.529], [1.13, 6.111, 17.9], [8.886, 1.423, 18.316], [4.179, 8.448, 18.487], [3.468, 2.604, 16.368], [7.484, 9.98, 14.805], [4.311, 3.865, 13.889], [5.023, 6.004, 14.717], [5.492, 8.77, 14.472], [6.604, -0.288, 20.333], [0.913, 6.776, 15.952], [5.794, 3.972, 15.657], [8.652, 4.475, 12.471], [9.076, 8.723, 14.297], [0.875, 2.993, 17.366]]}, "run_times": ["melt and quench of 2 cells with the learned potential PET-MAD, 64 runs (173 atoms): 2,401 to 6,276 s each on 4 vCPUs (AMD EPYC, Intel Xeon).", "r²SCAN relaxation, 126 runs (173 atoms): 574 to 7,458 s each on 16 vCPUs (AMD EPYC, Intel Xeon).", "HSE06 single point, 4 runs (173 atoms): 693 to 2,666 s each on 16 vCPUs (AMD EPYC, Intel Xeon)."]}